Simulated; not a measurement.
{"formula": "Sc6Sn2O", "space_group": "Fm-3m", "property": "surface energy and work function", "of": {"face": "(1 1 0)", "termination": "half a plane of Sc, with Sc2Sn2O at 1.57 Å beneath it as cut"}, "method": {"name": "r²SCAN on a slab", "program": "dft", "known_error": "In our r²SCAN tests on four faces of Fe and Ni, work functions were 0.25 to 1.0 eV too low, and Fe's mean surface energy matched measurement; other magnets' are untested."}, "notes": ["The slab was started in the crystal's magnetic order, and no other was tried at the face.", "The surface stress is rough: in our test on one face of a metal, it went from 0.8 to 1.9 N/m with the mesh and the thickness.", "The moments are sizes, for each element's outermost atoms, however deep those lie. Each is within a sphere whose radius is about 0.4 of its atom's shortest bond, so a change in that bond at the face changes the value by that alone.", "The cut leaves half of one plane on each side, and a face that ends in a whole plane can have very different values.", "The cut breaks 21.2 Sc–Sc (3.18 Å), 21.2 Sc–Sn (3.17 Å) and 7.1 Sc–O (2.25 Å) bonds per nm², for the two new faces together.", "The slab is bare and stoichiometric. A learned potential (PET-OMat) chose its cut and starting positions, from which r²SCAN relaxed it. A reconstruction may have been missed, and no other thickness was tried.", "The values leave out spin–orbit coupling.", "The remaining notes are on the crystal's structure and ground state.", "r²SCAN can give a metal moments that are too large, or that the real one lacks, and can choose the wrong order."], "caution": "The crystal's structure or ground state is in some doubt; see the notes after the results.", "structure": {"cell": {"a": 8.956}, "sites": [["Sc", "24e", 0.2514, 0, 0], ["Sn", "8c", 0.25, 0.25, 0.25], ["O", "4a", 0, 0, 0]], "relaxed_in": "r²SCAN", "starting_structure": "a calculated one from the Alexandria database", "slab": {"atoms": 36, "thickness_A": 12.7, "surface_cell": {"a": 6.33, "b": 8.96, "gamma": 90.0}}}, "values": {"surface_energy_J_per_m2": 1.16, "work_function_eV": 3.31, "tensile_surface_stress_averaged_over_directions_N_per_m": 0.7, "outer_atoms_move_out_from_slab_middle_A": {"Sc": -0.07}, "moment_within_spheres_of_topmost_atoms_μB": {"Sc": 0.53}, "their_moment_within_spheres_in_the_crystal_μB": {"Sc": 0.34}}, "ground_state": {"method": "r²SCAN", "program": "dft", "energy_above_hull_meV_per_atom": 47, "magnetic_order": "ferromagnetic"}, "notes_on_the_results": {"notes": ["Another cut of this face gives 1.27 J/m², as the mean of its two sides.", "The remaining notes are on the crystal's structure and ground state.", "Another structure of this formula, one from Alexandria in space group P-3m1, lies 41 meV per atom below the crystal."]}, "run_times": {"this_property": ["The learned potential PET-OMat, first guess at the structure, which DFT may not use (9 atoms): 15 s on 4 vCPUs (Intel Xeon).", "The learned potential PET-OMat, screening and relaxations of candidate slabs, 3 runs (at most 96 atoms): from 35 s (1 face) to 1.7 min (7 faces) on 16 vCPUs (AMD EPYC), summing to 3.0 min.", "r²SCAN relaxation in a fixed cell, 5 runs (spin-polarised, cell with vacuum): from 65 s (36 atoms, 24 k-points, 6 steps) to 5.2 min (36 atoms, 30 k-points, 5 steps) on 16 vCPUs, summing to 12 min.", "r²SCAN single point, 8 runs (spin-polarised): from 42 s (27 atoms, 81 k-points, cell with vacuum) to 4.3 min (18 atoms, 585 k-points) on 16 vCPUs, summing to 18 min.", "r²SCAN single point (9 atoms, 1,053 k-points, spin-polarised): 2.1 min on 4 vCPUs (Intel Xeon).", "Together these used 8.9 vCPU-hours.", "These runs were for 5 cuts of its faces together."]}}